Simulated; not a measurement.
{"formula": "CuV4O11", "space_group": "Cm", "property": "surface energy and band edges", "of": {"face": "(1 0 0)", "terminations": ["O, with O at 0.95 Å and V at 1.09 Å beneath it as cut", "O, with O at 0.94 Å and V at 1.18 Å beneath it as cut"]}, "method": {"name": "r²SCAN on a slab", "program": "dft"}, "notes": ["Those differ slightly, which adds to the error of any difference between the runs, and can by itself fail a check.", "The cut parts a slightly buckled plane of atoms, and a face that ends in the whole plane can have very different values.", "The cut breaks 15.8 V–O (1.82 to 2.52 Å) bonds per nm², for the two new faces together.", "The slab's two sides differ, so its energy and stress are their means, and any pair of numbers is in the order of the terminations.", "The slab is bare and stoichiometric. A learned potential (PET-OMat) chose its cut.", "The remaining notes are on the crystal's structure and ground state.", "r²SCAN can choose the wrong magnetic order, or give one to a crystal that really has none."], "caution": "Some of these results are doubtful; see the notes after them.", "structure": {"cell": {"a": 15.098, "b": 3.519, "c": 7.192, "beta": 105.97}, "sites": [["Cu", "2a", 0, 0, 0], ["V", "2a", 0.1112, 0, 0.667], ["V", "2a", 0.3372, 0, 0.6906], ["V", "2a", 0.6725, 0, 0.3565], ["V", "2a", 0.8771, 0, 0.3373], ["O", "2a", 0.0049, 0, 0.5219], ["O", "2a", 0.0957, 0, 0.8857], ["O", "2a", 0.1893, 0, 0.4347], ["O", "2a", 0.2622, 0, 0.8146], ["O", "2a", 0.3767, 0, 0.4111], ["O", "2a", 0.4421, 0, 0.8529], ["O", "2a", 0.5734, 0, 0.1948], ["O", "2a", 0.6391, 0, 0.6125], ["O", "2a", 0.7538, 0, 0.2234], ["O", "2a", 0.828, 0, 0.601], ["O", "2a", 0.9155, 0, 0.147]], "relaxed_in": "r²SCAN", "starting_structure": "a calculated one from the Materials Project", "slab": {"atoms": 48, "thickness_A": 21.8, "surface_cell": {"a": 3.52, "b": 7.19, "gamma": 90.0}}}, "values": {"mean_surface_energy_J_per_m2": null, "ionisation_energy_eV": null, "electron_affinity_eV": null}, "ground_state": {"method": "r²SCAN", "program": "dft", "energy_above_hull_meV_per_atom": 35, "magnetic_order": "ferromagnetic", "kind_of_order_is_decided_in_this_method": false}, "notes_on_the_results": {"notes": ["As cut, the slab has an electric field inside, from a polar cut or from charge that passes between its sides, and it wasn't relaxed. Another termination of this face needn't have one. Such a field tilts a slab's levels, and makes its energy depend on its thickness. So its figures are unreliable, and none is given as a value.", "The remaining notes are on the crystal's structure and ground state.", "The magnetic order is undecided, since the lowest states are too close to rank with confidence.", "Without a U, the gap in r²SCAN of a compound with moments on an open d shell can be several times too narrow."], "on_the_method": {"known_error": "None applies, since it gives no value."}}, "run_times": {"this_property": ["The learned potential PET-OMat, first guess at the structure, which DFT may not use (16 atoms): 17 s on 4 vCPUs (Intel Xeon).", "The learned potential PET-OMat, screening and relaxations of candidate slabs, 5 runs: from 2.1 min (at most 96 atoms, 1 face) to 10 min (at most 96 atoms, 13 faces) on 16 vCPUs, summing to 24 min.", "r²SCAN single point, 17 runs (spin-polarised): from 22 s (16 atoms, 160 k-points) to 14 min (96 atoms, 49 k-points, cell with vacuum) on 16 vCPUs (AMD EPYC), summing to 58 min.", "r²SCAN single point, 3 runs (16 atoms, spin-polarised): from 34 s (72 k-points) to 46 s (81 k-points) on 4 vCPUs (AMD EPYC), summing to 2.0 min.", "r²SCAN single point, 3 runs (96 atoms, 49 k-points, spin-polarised, cell with vacuum): 8.4 to 10 min each on 32 vCPUs (AMD EPYC), summing to 28 min.", "r²SCAN relaxation in a fixed cell, 8 runs (spin-polarised, cell with vacuum): from 2.0 min (64 atoms, 6 k-points, 10 steps) to 25 min (96 atoms, 25 k-points, 12 steps) on 16 vCPUs (AMD EPYC), summing to 83 min.", "r²SCAN single point with band energies, 2 runs (spin-polarised, cell with vacuum): 10 min (144 atoms, 8 k-points, bands at 17 k-points) and 16 min (96 atoms, 49 k-points, bands at 20 k-points) on 16 vCPUs (AMD EPYC).", "r²SCAN single point with band energies (16 atoms, 36 k-points, bands at 1 k-point, spin-polarised): 19 s on 4 vCPUs (AMD EPYC).", "HSE06 single point with band energies (16 atoms, 36 k-points, bands at 2 k-points, spin-polarised): 66 s on 16 vCPUs (AMD EPYC).", "HSE06 single point, unfinished, 2 runs (64 atoms, 9 k-points, spin-polarised, cell with vacuum): 6.2 h each on 16 vCPUs (AMD EPYC).", "HSE06 single point, unfinished (96 atoms, 6 k-points, spin-polarised, cell with vacuum): 5.0 h on 32 vCPUs (AMD EPYC).", "r²SCAN single point (80 atoms, 12 k-points, spin-polarised, cell with vacuum): 18 min on 16 vCPUs (AMD EPYC).", "r²SCAN single point (80 atoms, 80 k-points, spin-polarised, cell with vacuum): 50 min on 32 vCPUs (AMD EPYC).", "Together these used 457 vCPU-hours.", "These runs were for 5 cuts of its faces together."]}}